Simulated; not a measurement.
{"formula": "Ba2La2O5", "space_group": "Pnma", "property": "dielectric response", "method": {"name": "r²SCAN perturbation theory, at 0 K", "program": "dft", "known_error": "In our tests against measurements, in r²SCAN, electronic permittivities of main-group and closed-shell compounds were typically 4% too high (65 crystals), and static ones from 20 to 40 were 16% off (20, mostly measured at room temperature)."}, "notes": ["The indices and the reflectance, at normal incidence, hold well below the gap and above the vibrations, and the polarisability is by Clausius and Mossotti's relation. A single permittivity is a mean over directions, and the single index and the reflectance follow from the mean electronic permittivity. The principal indices are listed lowest first, and the birefringence is their spread.", "Tensors have x along a and y in the plane of a and b, and a Born tensor is that of the atom at its site's listed position, with a row for each direction of the field. An element's sites are numbered in the structure's order.", "The listed frequencies are harmonic, at Γ and transverse, with each degenerate set given once. Stability away from Γ wasn't calculated.", "The remaining notes are on the crystal's structure and ground state.", "The gap in r²SCAN is typically 20 to 30% too narrow, by our tests."], "caution": "The crystal's structure or ground state is in some doubt; see the notes after the results.", "values": {"static_permittivity": 22.0, "electronic_permittivity": 3.83, "ionic_permittivity": 18.2, "refractive_index": 1.96, "principal_refractive_indices": [1.953, 1.955, 1.964], "birefringence": 0.01, "reflectance_below_the_gap": 0.105, "electronic_polarisability_Å3_per_formula_unit": 21.6, "static_permittivity_tensor": [[22.8, 0, 0], [0, 21.0, 0], [0, 0, 22.2]], "electronic_permittivity_tensor": [[3.82, 0, 0], [0, 3.82, 0], [0, 0, 3.86]], "born_charges_e": [{"site": "Ba", "mean": 2.63, "tensor": [[2.57, -0.08, -0.2], [0, 2.55, -0.12], [-0.13, -0.03, 2.76]]}, {"site": "La1", "mean": 4.1, "tensor": [[4.29, -0.14, -0.04], [-0.21, 3.63, 0.03], [-0.03, -0.35, 4.38]]}, {"site": "La2", "mean": 3.78, "tensor": [[3.48, 0, -0.04], [0, 4.38, 0], [-0.28, 0, 3.48]]}, {"site": "O1", "mean": -2.51, "tensor": [[-2.91, 0, 0.68], [0, -2.1, 0], [0.69, 0, -2.53]]}, {"site": "O2", "mean": -2.62, "tensor": [[-1.99, 0.32, 0.02], [0.44, -3.49, -0.57], [0.02, -0.58, -2.38]]}, {"site": "O3", "mean": -2.69, "tensor": [[-3.01, 0.08, -0.68], [0.09, -2.01, -0.02], [-0.66, 0, -3.04]]}], "infrared_active_frequencies_cm-1": [34, 40, 56, 67, 72, 80, 81, 93, 103, 104, 108, 116, 124, 127, 131, 135, 141, 149, 160, 170, 173, 176, 189, 197, 197, 219, 233, 237, 244, 245, 263, 272, 286, 315, 315, 319, 332, 334, 348, 366, 418, 525, 547], "permittivity_that_each_adds": [0.39, 1.6, 0.6, 0.03, 0.05, 0.0, 0.12, 0.09, 0.27, 0.9, 0.03, 1.06, 0.53, 1.05, 0.02, 0.4, 0.03, 0.94, 0.51, 0.07, 0.57, 0.5, 2.12, 0.02, 0.12, 1.26, 1.0, 0.19, 0.72, 0.29, 0.0, 0.05, 0.41, 0.0, 0.57, 0.15, 0.66, 0.38, 0.18, 0.0, 0.28, 0.02, 0.0], "other_optical_frequencies_cm-1": [40, 49, 50, 57, 66, 67, 75, 76, 79, 81, 86, 91, 97, 100, 102, 107, 108, 113, 116, 117, 120, 131, 142, 142, 144, 146, 148, 167, 171, 173, 189, 196, 210, 213, 227, 240, 243, 244, 246, 256, 261, 264, 265, 273, 281, 293, 294, 308, 333, 336, 349, 353, 356, 365, 365, 370, 370, 529, 536, 541, 565, 570], "highest_polar_longitudinal_frequency_cm-1": 549}, "structure": {"cell": {"a": 6.579, "b": 17.229, "c": 6.58}, "sites": [["Ba", "8d", 0.0437, 0.1115, 0.4847], ["La", "4a", 0, 0, 0], ["La", "4c", 0.0596, 0.25, 0.9545], ["O", "4c", 0.4094, 0.25, 0.8643], ["O", "8d", 0.0501, 0.6396, 0.8991], ["O", "8d", 0.2044, 0.5255, 0.2956]], "relaxed_in": "r²SCAN", "starting_structure": "a calculated one from the Alexandria database"}, "ground_state": {"method": "r²SCAN", "program": "dft", "energy_above_hull_meV_per_atom": 70, "magnetic_order": "none"}, "notes_on_the_results": {"notes": ["Of the 18.2 that the ions add to the mean permittivity, 2.12 comes from the vibration at 189 cm⁻¹ (kinetic energy 82% O and 18% La) and 1.60 from that at 40 cm⁻¹ (60% Ba, 30% La and 10% O). The lowest vibration that adds 0.1 or more is at 34 cm⁻¹ (51% Ba, 35% La and 14% O), and adds 0.39. The polar vibrations' mean frequency, weighted by what each adds and taken over inverse squares, is 93 cm⁻¹.", "The lowest optical vibration's kinetic energy is 51% Ba, 35% La and 14% O, and the highest one's 100% O.", "The structure's symmetry forbids piezoelectricity.", "The remaining notes are on the crystal's structure and ground state.", "Another structure of this formula, one built by analogy in space group Pbam, lies 12 meV per atom below the crystal."]}, "run_times": {"this_property": ["r²SCAN DFPT Γ-point phonons, permittivity and Born charges with their ground state (36 atoms, 18 k-points, further k-points of its own for the field's response): 5.1 min on 16 vCPUs (AMD EPYC)."]}}